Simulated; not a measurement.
{"formula": "Hf10Ga6C", "space_group": "P-31m", "property": "electric field gradients and quadrupole couplings", "method": {"name": "r²SCAN", "program": "dft", "known_error": "In our tests on 74 crystals, 83 quadrupole couplings of various elements lay typically 10% from the measured ones, and within 25% four times in five, though small ones can be far off."}, "notes": ["The gradients are for atoms at rest. Vzz is the tensor's principal value of largest size. A coupling is the size of eQVzz/h, for the isotope's tabulated quadrupole moment Q (Stone, IAEA, INDC(NDS)-0833, 2021). A site's number counts its element's sites in the structure's order.", "Spin–orbit coupling is left out, which can move the gradients at and beside Hf. In our tests it moved some heavy elements' by next to nothing, and Bi's in Bi₂Se₃ by over half."], "caution": "Some of these results are doubtful; see the notes after them.", "values": {"sites": {"Hf1": {"Vzz_1e21_V_per_m2": -7.99, "asymmetry": 0.0, "isotope": "177Hf", "quadrupole_coupling_size_MHz": 651, "highest_NQR_line_MHz": 140}, "Hf2": {"Vzz_1e21_V_per_m2": -12.2, "asymmetry": 0.0, "isotope": "177Hf", "quadrupole_coupling_size_MHz": 994, "highest_NQR_line_MHz": 213}, "Hf3": {"Vzz_1e21_V_per_m2": 15.6, "asymmetry": 0.33, "isotope": "177Hf", "quadrupole_coupling_size_MHz": 1269, "highest_NQR_line_MHz": 269}, "Ga": {"Vzz_1e21_V_per_m2": 6.1, "asymmetry": 0.05, "Vzz_axis": "along c", "isotope": "69Ga", "quadrupole_coupling_size_MHz": 25.2, "highest_NQR_line_MHz": 12.6}, "C": {"Vzz_1e21_V_per_m2": -0.25, "asymmetry": 0.0}}}, "structure": {"cell": {"a": 7.965, "c": 5.689}, "sites": [["Hf", "2c", "1/3", "2/3", 0], ["Hf", "2d", "1/3", "2/3", 0.5], ["Hf", "6k", 0.2344, 0, 0.2391], ["Ga", "6k", 0.3974, 0, 0.7469], ["C", "1a", 0, 0, 0]], "relaxed_in": "r²SCAN", "starting_structure": "a guess, made by putting other elements into another crystal's structure, and relaxing or resizing it with learned potentials"}, "ground_state": {"method": "r²SCAN", "program": "dft", "energy_above_hull_meV_per_atom": 0, "magnetic_order": "none"}, "notes_on_the_results": {"notes": ["By Löwdin's projections, Ga's p orbital along the axis of Vzz holds 0.81 electrons, and the two across it 0.93 each on average. These counts move charge from anions to cations, so they compare only between sites with like neighbours, and to about 0.03 electron. In our tests an imbalance of under 0.2 electron followed the gradient poorly.", "At Hf1, Hf2, Hf3 and C, a coarser mesh of k-points may change the gradient by up to a quarter, or by 0.04 × 10²¹ V/m² where it is small."]}, "run_times": {"this_property": ["r²SCAN single point with electric field gradients, 2 runs (17 atoms): 21 s (324 k-points) and 42 s (704 k-points) on 16 vCPUs (AMD EPYC).", "r²SCAN single point (17 atoms, 324 k-points): 28 s on 16 vCPUs (AMD EPYC).", "Together these used 24 vCPU-minutes."]}}